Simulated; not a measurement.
{"formula": "HoMn6Sn6", "space_group": "P6/mmm", "property": "Mössbauer parameters", "of": {"nucleus": "119Sn"}, "method": {"name": "r²SCAN", "program": "our DFT code", "known_error": "In our tests its isomer shifts missed 27 measured ones by 0.12 mm/s on average, and its splittings were typically a quarter off, and too large for tin(II)."}, "notes": ["The parameters are for atoms at rest. Velocities are for the γ ray of 23.87 keV. The splitting has the sign of eQVzz, for the excited level's tabulated quadrupole moment Q of −132 mb (Stone, IAEA, INDC(NDS)-0833, 2021). A site's number counts its element's sites in the structure's order.", "The hyperfine field rests on the calculated magnetic order, leaves out its orbital and dipolar parts, and isn't given as a value. At Sb in Pd₂MnSb it was 15% too large (Phys. Rev. C 13, OSTI 7362589).", "The isomer shift is against CaSnO₃ or SnO₂, from the density at the nucleus by a straight line that is fitted to the measured shifts of 27 sites. How well it ranks similar crystals hasn't been tested. Any hyperfine field from the 4f moments of Ho is left out.", "Spin–orbit coupling is left out, which can move the gradients at and beside Sn. In our tests it moved some heavy elements' by next to nothing, and Bi's in Bi₂Se₃ by over half.", "The gradients are those of the magnetic state, whose order, uneven filling of the orbitals or slight distortion can give a site a gradient or an asymmetry that the structure's symmetry forbids.", "The remaining notes are on the crystal's structure and ground state.", "Ho is calculated as trivalent, with its 4f electrons held in the core, so their moment and levels are left out. Its PAW file is pslibrary's, regenerated with an added f projector that was set by agreement with VASP.", "The ground state's values with spin–orbit coupling are our DFT code's without it, plus the changes that VASP finds in r²SCAN, since our DFT code can't add it with our PAW files that hold 4f electrons in the core.", "r²SCAN can give a metal moments that are too large, or that the real one lacks, and can choose the wrong order.", "r²SCAN's large moments on Mn made several metals' volumes over 5% too large in our tests."], "caution": "The crystal's structure or ground state is in some doubt; see the notes after the results.", "values": {"sites": {"Sn1": {"isomer_shift_mm_per_s": 1.73, "quadrupole_splitting_mm_per_s": 0.98, "Vzz_1e21_V_per_m2": -11.8, "asymmetry": 0.05, "Vzz_axis": "along c", "contact_hyperfine_field_T": null}, "Sn2": {"isomer_shift_mm_per_s": 2.04, "quadrupole_splitting_mm_per_s": 1.61, "Vzz_1e21_V_per_m2": -19.4, "asymmetry": 0.12, "Vzz_axis": "along c", "contact_hyperfine_field_T": null}, "Sn3": {"isomer_shift_mm_per_s": 1.93, "quadrupole_splitting_mm_per_s": 0.26, "Vzz_1e21_V_per_m2": -2.93, "asymmetry": 0.56, "Vzz_axis": "along its bonds to Ho and Sn", "contact_hyperfine_field_T": null}}, "mean_isomer_shift_mm_per_s": 1.9}, "structure": {"cell": {"a": 5.64, "c": 9.074}, "sites": [["Ho", "1a", 0, 0, 0], ["Mn", "6i", 0.5, 0, 0.2469], ["Sn", "2c", "1/3", "2/3", 0], ["Sn", "2d", "1/3", "2/3", 0.5], ["Sn", "2e", 0, 0, 0.338]], "relaxed_in": "r²SCAN", "starting_structure": "a calculated one from the Materials Project"}, "ground_state": {"method": "r²SCAN", "program": "our DFT code", "energy_above_hull_meV_per_atom": 2, "magnetic_order_without_4f_moments": "antiferromagnetic", "kind_of_order_is_decided_in_this_method": false}, "notes_on_the_results": {"notes": ["At Sn1 the calculation gives a contact hyperfine field of size 2.4 T.", "At Sn2 the calculation gives a contact hyperfine field of size 11.5 T.", "At Sn3 the calculation gives a contact hyperfine field of size 14.5 T.", "By Löwdin's projections, Sn1's valence shell holds 1.43 s and 3.25 p electrons, of which the p orbital along the axis of Vzz holds 1.21 electrons, and the two across it 1.02 each on average; Sn2's valence shell holds 1.56 s and 2.93 p electrons, of which the p orbital along the axis of Vzz holds 1.19 electrons, and the two across it 0.87 each on average; Sn3's valence shell holds 1.50 s and 3.04 p electrons, of which the p orbital along the axis of Vzz holds 0.98 electrons, and the two across it 1.03 each on average. These counts move charge from anions to cations, so they compare only between sites with like neighbours, and to about 0.03 electron. In our tests such counts followed large changes of a gradient, but not always those of about 10%. In a few test crystals an s electron was worth about +3.6 mm/s of shift, and a p electron −0.4.", "The remaining notes are on the crystal's structure and ground state.", "The magnetic order is undecided, since the lowest states are too close to rank with confidence.", "In its magnetic order, a distortion strains the crystal by up to 0.5% and shifts atoms by up to 0.03 Å, which is averaged out in the structure that is given."]}, "run_times": {"this_property": ["Our DFT code, r²SCAN single point with electric field gradients, 2 runs (26 atoms, spin-polarised): 93 s (120 k-points) and 2.5 min (243 k-points) on 16 vCPUs (AMD EPYC).", "Our DFT code, r²SCAN single point (26 atoms, 300 k-points, spin-polarised): 6.4 min on 16 vCPUs (AMD EPYC).", "Together these used 2.8 vCPU-hours."]}}